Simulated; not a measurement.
{"formula": "NaAgMoO4", "space_group": "Pnma", "property": "infrared spectrum", "method": {"name": "r²SCAN, from the harmonic vibrations at Γ and the Born charges", "program": "dft", "known_error": "In our tests of r²SCAN on 200 measured infrared and Raman lines of 41 crystals, half of the frequencies were within 1.6% and nine in ten within 7%, soft ones worst, but no intensity was compared with a measurement."}, "notes": ["By symmetry, the optical modes are 11Ag + 7B1g + 11B2g + 7B3g, seen in Raman spectra alone; 13B1u + 9B2u + 13B3u, seen in infrared spectra alone; and 10Au, seen in neither.", "Only a few kinds of bond are examined in naming a mode's motion, so it may also stretch others.", "The lines are at their harmonic, transverse frequencies. Stability away from Γ wasn't calculated. Intensities are areas, averaged over directions and for a mole of the formula as it's written. A relative one has the largest as 100, and is null where symmetry forbids the line. Brackets give the direction of the field that is absorbed. Only the main shares of the kinetic energy are given.", "The remaining notes are on the crystal's structure and ground state.", "r²SCAN puts Cu's and Ag's filled d levels too high, so such a compound's gap is typically 0.8 to 1.5 eV too narrow, and can close."], "structure": {"cell": {"a": 10.315, "b": 7.08, "c": 5.582}, "sites": [["Na", "4a", 0, 0, 0], ["Ag", "4c", 0.1355, 0.25, 0.4987], ["Mo", "4c", 0.3165, 0.25, 0.0143], ["O", "4c", 0.1458, 0.25, 0.0706], ["O", "4c", 0.3561, 0.25, 0.7057], ["O", "8d", 0.1163, 0.5471, 0.6515]], "relaxed_in": "r²SCAN", "starting_structure": "a calculated one from the Open Quantum Materials Database"}, "values": {"infrared_active_lines": 35, "strongest_line_cm-1": 809, "its_intensity_km_per_mol": 1180, "total_intensity_km_per_mol": 3331, "highest_polar_longitudinal_frequency_cm-1": 904, "lines": [{"frequency_cm-1": 27, "symmetry": "B3g", "relative_intensity": null, "raman_active": true, "kinetic_energy": "Ag 53%, Mo 26%, O 21%"}, {"frequency_cm-1": 33, "symmetry": "B1g", "relative_intensity": null, "raman_active": true, "kinetic_energy": "Ag 64%, Mo 18%, O 18%"}, {"frequency_cm-1": 42, "symmetry": "Au", "relative_intensity": null, "raman_active": false, "kinetic_energy": "Ag 69%, O 17%"}, {"frequency_cm-1": 43, "symmetry": "Ag", "relative_intensity": null, "raman_active": true, "kinetic_energy": "Ag 96%"}, {"frequency_cm-1": 45, "symmetry": "B1u (∥ c)", "relative_intensity": 0, "raman_active": false, "kinetic_energy": "Ag 93%"}, {"frequency_cm-1": 54, "symmetry": "B2g", "relative_intensity": null, "raman_active": true, "kinetic_energy": "Ag 98%"}, {"frequency_cm-1": 54, "symmetry": "B3u (∥ a)", "relative_intensity": 0, "raman_active": false, "kinetic_energy": "Mo 41%, O 34%, Ag 21%", "motion": "shifts MoO₄ groups"}, {"frequency_cm-1": 57, "symmetry": "B3u (∥ a)", "relative_intensity": 0, "raman_active": false, "kinetic_energy": "Ag 70%"}, {"frequency_cm-1": 61, "symmetry": "Ag", "relative_intensity": null, "raman_active": true, "kinetic_energy": "Ag 71%, Mo 17%"}, {"frequency_cm-1": 67, "symmetry": "B2g", "relative_intensity": null, "raman_active": true, "kinetic_energy": "Ag 83%"}, {"frequency_cm-1": 77, "symmetry": "B2u (∥ b)", "relative_intensity": 0, "raman_active": false, "kinetic_energy": "Na 48%, Ag 31%, O 18%"}, {"frequency_cm-1": 78, "symmetry": "B3u (∥ a)", "relative_intensity": 0, "raman_active": false, "kinetic_energy": "Ag 64%, O 15%"}, {"frequency_cm-1": 78, "symmetry": "Au", "relative_intensity": null, "raman_active": false, "kinetic_energy": "Na 56%, O 40%"}, {"frequency_cm-1": 79, "symmetry": "B1u (∥ c)", "relative_intensity": 0, "raman_active": false, "kinetic_energy": "Mo 46%, O 39%", "motion": "shifts MoO₄ groups"}, {"frequency_cm-1": 89, "symmetry": "Au", "relative_intensity": null, "raman_active": false, "kinetic_energy": "Na 43%, O 37%, Mo 20%"}, {"frequency_cm-1": 93, "symmetry": "B2u (∥ b)", "relative_intensity": 3, "raman_active": false, "kinetic_energy": "Na 56%, O 22%"}, {"frequency_cm-1": 99, "symmetry": "B1u (∥ c)", "relative_intensity": 1, "raman_active": false, "kinetic_energy": "Ag 56%, Mo 29%"}, {"frequency_cm-1": 101, "symmetry": "Ag", "relative_intensity": null, "raman_active": true, "kinetic_energy": "Mo 54%, O 31%", "motion": "shifts MoO₄ groups"}, {"frequency_cm-1": 103, "symmetry": "Au", "relative_intensity": null, "raman_active": false, "kinetic_energy": "O 47%, Na 29%, Mo 21%"}, {"frequency_cm-1": 114, "symmetry": "B3g", "relative_intensity": null, "raman_active": true, "kinetic_energy": "O 39%, Ag 31%, Mo 30%"}, {"frequency_cm-1": 114, "symmetry": "B2g", "relative_intensity": null, "raman_active": true, "kinetic_energy": "Mo 51%, O 35%", "motion": "shifts MoO₄ groups"}, {"frequency_cm-1": 115, "symmetry": "Ag", "relative_intensity": null, "raman_active": true, "kinetic_energy": "Mo 59%, O 25%, Ag 17%", "motion": "shifts MoO₄ groups"}, {"frequency_cm-1": 120, "symmetry": "B2g", "relative_intensity": null, "raman_active": true, "kinetic_energy": "Mo 64%, O 33%", "motion": "shifts MoO₄ groups"}, {"frequency_cm-1": 127, "symmetry": "B3u (∥ a)", "relative_intensity": 4, "raman_active": false, "kinetic_energy": "Na 84%"}, {"frequency_cm-1": 129, "symmetry": "B2u (∥ b)", "relative_intensity": 0, "raman_active": false, "kinetic_energy": "O 86%", "motion": "turns MoO₄ groups"}, {"frequency_cm-1": 129, "symmetry": "B1g", "relative_intensity": null, "raman_active": true, "kinetic_energy": "O 47%, Mo 35%, Ag 18%"}, {"frequency_cm-1": 132, "symmetry": "B1u (∥ c)", "relative_intensity": 4, "raman_active": false, "kinetic_energy": "Na 82%"}, {"frequency_cm-1": 155, "symmetry": "B1u (∥ c)", "relative_intensity": 0, "raman_active": false, "kinetic_energy": "O 82%", "motion": "turns MoO₄ groups"}, {"frequency_cm-1": 162, "symmetry": "B2g", "relative_intensity": null, "raman_active": true, "kinetic_energy": "O 89%", "motion": "turns MoO₄ groups"}, {"frequency_cm-1": 168, "symmetry": "B1g", "relative_intensity": null, "raman_active": true, "kinetic_energy": "O 90%", "motion": "turns MoO₄ groups"}, {"frequency_cm-1": 171, "symmetry": "B3g", "relative_intensity": null, "raman_active": true, "kinetic_energy": "O 96%", "motion": "turns MoO₄ groups"}, {"frequency_cm-1": 174, "symmetry": "B3u (∥ a)", "relative_intensity": 0, "raman_active": false, "kinetic_energy": "O 80%", "motion": "turns MoO₄ groups"}, {"frequency_cm-1": 184, "symmetry": "Ag", "relative_intensity": null, "raman_active": true, "kinetic_energy": "O 99%", "motion": "turns MoO₄ groups"}, {"frequency_cm-1": 193, "symmetry": "Au", "relative_intensity": null, "raman_active": false, "kinetic_energy": "Na 70%, O 23%"}, {"frequency_cm-1": 199, "symmetry": "B2u (∥ b)", "relative_intensity": 3, "raman_active": false, "kinetic_energy": "Na 68%, Mo 15%"}, {"frequency_cm-1": 209, "symmetry": "B2u (∥ b)", "relative_intensity": 2, "raman_active": false, "kinetic_energy": "Na 65%, O 20%"}, {"frequency_cm-1": 222, "symmetry": "B1u (∥ c)", "relative_intensity": 0, "raman_active": false, "kinetic_energy": "Na 91%"}, {"frequency_cm-1": 222, "symmetry": "Au", "relative_intensity": null, "raman_active": false, "kinetic_energy": "Na 46%, O 27%"}, {"frequency_cm-1": 225, "symmetry": "B3u (∥ a)", "relative_intensity": 3, "raman_active": false, "kinetic_energy": "Na 93%"}, {"frequency_cm-1": 228, "symmetry": "B1g", "relative_intensity": null, "raman_active": true, "kinetic_energy": "O 75%, Ag 17%", "motion": "turns MoO₄ groups"}, {"frequency_cm-1": 239, "symmetry": "B3g", "relative_intensity": null, "raman_active": true, "kinetic_energy": "O 77%", "motion": "turns MoO₄ groups"}, {"frequency_cm-1": 239, "symmetry": "B1u (∥ c)", "relative_intensity": 3, "raman_active": false, "kinetic_energy": "Na 86%"}, {"frequency_cm-1": 244, "symmetry": "Au", "relative_intensity": null, "raman_active": false, "kinetic_energy": "O 56%, Na 37%"}, {"frequency_cm-1": 245, "symmetry": "B3u (∥ a)", "relative_intensity": 4, "raman_active": false, "kinetic_energy": "Na 84%"}, {"frequency_cm-1": 260, "symmetry": "B2u (∥ b)", "relative_intensity": 0, "raman_active": false, "kinetic_energy": "O 65%, Na 27%"}, {"frequency_cm-1": 292, "symmetry": "B2g", "relative_intensity": null, "raman_active": true, "kinetic_energy": "O 88%", "motion": "bends MoO₄ groups"}, {"frequency_cm-1": 297, "symmetry": "B3u (∥ a)", "relative_intensity": 6, "raman_active": false, "kinetic_energy": "O 82%, Mo 17%", "motion": "bends MoO₄ groups"}, {"frequency_cm-1": 311, "symmetry": "Ag", "relative_intensity": null, "raman_active": true, "kinetic_energy": "O 94%", "motion": "bends MoO₄ groups"}, {"frequency_cm-1": 319, "symmetry": "Au", "relative_intensity": null, "raman_active": false, "kinetic_energy": "O 89%", "motion": "bends MoO₄ groups"}, {"frequency_cm-1": 321, "symmetry": "B2u (∥ b)", "relative_intensity": 0, "raman_active": false, "kinetic_energy": "O 93%", "motion": "bends MoO₄ groups"}, {"frequency_cm-1": 321, "symmetry": "B1u (∥ c)", "relative_intensity": 9, "raman_active": false, "kinetic_energy": "O 90%", "motion": "bends MoO₄ groups"}, {"frequency_cm-1": 322, "symmetry": "B3u (∥ a)", "relative_intensity": 2, "raman_active": false, "kinetic_energy": "O 89%", "motion": "bends MoO₄ groups"}, {"frequency_cm-1": 322, "symmetry": "B1g", "relative_intensity": null, "raman_active": true, "kinetic_energy": "O 98%", "motion": "bends MoO₄ groups"}, {"frequency_cm-1": 327, "symmetry": "B3g", "relative_intensity": null, "raman_active": true, "kinetic_energy": "O 99%", "motion": "bends MoO₄ groups"}, {"frequency_cm-1": 329, "symmetry": "Ag", "relative_intensity": null, "raman_active": true, "kinetic_energy": "O 87%", "motion": "bends MoO₄ groups"}, {"frequency_cm-1": 332, "symmetry": "B2g", "relative_intensity": null, "raman_active": true, "kinetic_energy": "O 96%", "motion": "bends MoO₄ groups"}, {"frequency_cm-1": 337, "symmetry": "B3g", "relative_intensity": null, "raman_active": true, "kinetic_energy": "O 87%", "motion": "bends MoO₄ groups"}, {"frequency_cm-1": 338, "symmetry": "B1u (∥ c)", "relative_intensity": 0, "raman_active": false, "kinetic_energy": "O 85%", "motion": "bends MoO₄ groups"}, {"frequency_cm-1": 339, "symmetry": "B1g", "relative_intensity": null, "raman_active": true, "kinetic_energy": "O 92%", "motion": "bends MoO₄ groups"}, {"frequency_cm-1": 343, "symmetry": "B2u (∥ b)", "relative_intensity": 6, "raman_active": false, "kinetic_energy": "O 80%", "motion": "bends MoO₄ groups"}, {"frequency_cm-1": 353, "symmetry": "Au", "relative_intensity": null, "raman_active": false, "kinetic_energy": "O 86%", "motion": "bends MoO₄ groups"}, {"frequency_cm-1": 360, "symmetry": "Ag", "relative_intensity": null, "raman_active": true, "kinetic_energy": "O 94%", "motion": "bends MoO₄ groups"}, {"frequency_cm-1": 382, "symmetry": "B2g", "relative_intensity": null, "raman_active": true, "kinetic_energy": "O 92%", "motion": "bends MoO₄ groups"}, {"frequency_cm-1": 387, "symmetry": "B1u (∥ c)", "relative_intensity": 2, "raman_active": false, "kinetic_energy": "O 86%", "motion": "bends MoO₄ groups"}, {"frequency_cm-1": 392, "symmetry": "B3u (∥ a)", "relative_intensity": 1, "raman_active": false, "kinetic_energy": "O 91%", "motion": "bends MoO₄ groups"}, {"frequency_cm-1": 787, "symmetry": "Ag", "relative_intensity": null, "raman_active": true, "kinetic_energy": "O 80%, Mo 20%", "motion": "stretches Mo–O antisymmetrically"}, {"frequency_cm-1": 795, "symmetry": "B1u (∥ c)", "relative_intensity": 4, "raman_active": false, "kinetic_energy": "O 81%, Mo 19%", "motion": "stretches Mo–O antisymmetrically"}, {"frequency_cm-1": 802, "symmetry": "B3u (∥ a)", "relative_intensity": 48, "raman_active": false, "kinetic_energy": "O 79%, Mo 21%", "motion": "stretches Mo–O antisymmetrically"}, {"frequency_cm-1": 804, "symmetry": "Ag", "relative_intensity": null, "raman_active": true, "kinetic_energy": "O 80%, Mo 20%", "motion": "stretches Mo–O antisymmetrically"}, {"frequency_cm-1": 809, "symmetry": "B2u (∥ b)", "relative_intensity": 100, "raman_active": false, "kinetic_energy": "O 80%, Mo 20%", "motion": "stretches Mo–O antisymmetrically"}, {"frequency_cm-1": 816, "symmetry": "B1u (∥ c)", "relative_intensity": 62, "raman_active": false, "kinetic_energy": "O 79%, Mo 21%", "motion": "stretches Mo–O antisymmetrically"}, {"frequency_cm-1": 821, "symmetry": "Au", "relative_intensity": null, "raman_active": false, "kinetic_energy": "O 79%, Mo 21%", "motion": "stretches Mo–O antisymmetrically"}, {"frequency_cm-1": 824, "symmetry": "B2g", "relative_intensity": null, "raman_active": true, "kinetic_energy": "O 79%, Mo 20%", "motion": "stretches Mo–O antisymmetrically"}, {"frequency_cm-1": 834, "symmetry": "B3u (∥ a)", "relative_intensity": 8, "raman_active": false, "kinetic_energy": "O 82%, Mo 18%", "motion": "stretches Mo–O antisymmetrically"}, {"frequency_cm-1": 834, "symmetry": "B3g", "relative_intensity": null, "raman_active": true, "kinetic_energy": "O 81%, Mo 19%", "motion": "stretches Mo–O antisymmetrically"}, {"frequency_cm-1": 846, "symmetry": "B1g", "relative_intensity": null, "raman_active": true, "kinetic_energy": "O 79%, Mo 21%", "motion": "stretches Mo–O antisymmetrically"}, {"frequency_cm-1": 862, "symmetry": "B2g", "relative_intensity": null, "raman_active": true, "kinetic_energy": "O 87%", "motion": "stretches Mo–O"}, {"frequency_cm-1": 893, "symmetry": "B1u (∥ c)", "relative_intensity": 0, "raman_active": false, "kinetic_energy": "O 99%", "motion": "stretches Mo–O symmetrically"}, {"frequency_cm-1": 893, "symmetry": "Ag", "relative_intensity": null, "raman_active": true, "kinetic_energy": "O 100%", "motion": "stretches Mo–O symmetrically"}, {"frequency_cm-1": 897, "symmetry": "B3u (∥ a)", "relative_intensity": 3, "raman_active": false, "kinetic_energy": "O 98%", "motion": "stretches Mo–O symmetrically"}, {"frequency_cm-1": 901, "symmetry": "B2g", "relative_intensity": null, "raman_active": true, "kinetic_energy": "O 93%", "motion": "stretches Mo–O"}]}, "ground_state": {"method": "r²SCAN", "program": "dft", "energy_above_hull_meV_per_atom": 3, "magnetic_order": "none"}, "notes_on_the_results": {"notes": ["The Born charges, as means over directions and each element's atoms, are 1.26 for Na, 1.24 for Ag, 3.93 for Mo and −1.61 for O. A line's dipole needn't follow from the mean Born charges, since their principal values run from 0.90 to 1.48 for Ag and from −3.13 to −0.75 for O."]}, "run_times": {"this_property": ["r²SCAN DFPT Γ-point phonons, permittivity and Born charges with their ground state (28 atoms, 36 k-points, further k-points of its own for the field's response): 2.6 min on 16 vCPUs (Intel Xeon)."]}}